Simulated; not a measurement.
{"formula": "KB6", "space_group": "Pm-3m", "property": "relaxed structure and ground state", "method": {"name": "r²SCANh", "program": "dft", "in_general": "The crystal is relaxed with density functional theory in a plane-wave PAW code, using r²SCANh, a hybrid of r²SCAN with a tenth of exact exchange, with spin. DFT starts from a learned potential's guess (PET-MAD or PET-OMat) where that lies near the starting structure, and from the starting structure too where the guess goes far. A few collinear magnetic orders are tried wherever a moment survives, and the relaxation keeps the starting symmetry unless such an order lowers it. All this is at 0 K, for perfectly ordered crystals, without zero-point energy, spin–orbit coupling, a Hubbard U or long-range dispersion forces. Here r²SCAN relaxes each crystal first and searches its magnetic orders. r²SCANh then relaxes it again on a coarser k-mesh, and its energy is corrected to the usual mesh by the change that r²SCAN shows between the two. That leaves an error of about 2 meV per atom in an insulator, and up to 20 in a metal. Where both functionals give a crystal no moments and a gap of over 0.15 eV, and r²SCAN shows that the coarser mesh displaces its structure, that is corrected in the same way."}, "notes": ["r²SCANh began from r²SCAN's result, and ran on a coarser k-mesh. Its energy is corrected to the usual mesh by the change that r²SCAN shows between the two, which in a metal leaves it uncertain by 5 to 20 meV per atom."], "values": {"volume_Å3_per_atom": 10.63, "density_g_per_cm3": 2.32, "formation_energy_eV_per_atom": -0.058, "band_gap_eV": 0.0, "magnetic_order": "none"}, "structure": {"cell": {"a": 4.206}, "sites": [["K", "1a", 0, 0, 0], ["B", "6f", 0.199, 0.5, 0.5]], "relaxed_in": "r²SCANh", "starting_structure": "a calculated one from the Materials Project", "before_relaxation": {"space_group": "Pm-3m", "cell": {"a": 4.212}, "sites": [["K", "1a", 0, 0, 0], ["B", "6f", 0.1989, 0.5, 0.5]]}}, "notes_on_the_results": {"notes": ["Relaxed KB₆: space group Pm-3m, 7 atoms in the primitive cell, 10.63 Å³ per atom, 2.32 g/cm³", "Neighbours: K has 24 B at 3.09 Å. B has 5 B (1 at 1.67 and 4 at 1.79 Å) and 4 K at 3.09 Å.", "Formation energy: −0.058 eV per atom, from bcc K (space group Im-3m) and α-rhombohedral B (space group R-3m).", "Magnetism: no moments.", "r²SCAN had relaxed the crystal to 10.66 Å³ per atom.", "Band gap (r²SCANh): none, so it is a metal."]}, "run_times": {"this_calculation": ["r²SCAN single point, 6 runs (7 atoms): from 3 s (500 k-points, light settings) to 6 s (1,372 k-points) on 4 vCPUs (AMD EPYC), summing to 25 s.", "r²SCAN relaxation (7 atoms, 500 k-points, 5 steps): 5 s on 4 vCPUs (AMD EPYC).", "r²SCANh relaxation (7 atoms, 256 k-points, 4 steps): 34 s on 16 vCPUs (Intel Xeon).", "Together these used 11 vCPU-minutes."]}}